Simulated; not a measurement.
{"formula": "Ca6Pd5In", "space_group": "Immm", "property": "orbital make-up of the electronic states", "method": {"name": "r²SCAN, with Löwdin's projections of the states", "program": "our DFT code", "known_error": "In our tests on 61 crystals, our DFT code and VASP agreed within 0.05 eV on a centre and 1 point on a share nine times in ten, but another choice of orbitals often changes a share by 10 to 60% of itself, and typically moves a centre by 0.1 eV, or by 0.3 for an early metal's d and 0.7 for a metal's p."}, "notes": ["Our DFT code projects the states on free atoms' orbitals, made orthogonal by Löwdin's method, and our own script averages over energy, so counts and shares are approximate.", "A shell's centre is the mean energy of the middle 80% of its filled states, over all its element's atoms, and its marks are the means around their 10% and 90% points. Its count includes its share of the bonds, so a formally empty shell has one too.", "Energies are from the Fermi level, and states are counted down to −12 eV, or −17 for In 5s and In 5p. A shell may have gaps between its marks, so its centre is a mean and needn't be a level. Weight in a distant band can pull a mark far out, and the centre too.", "Densities of states are of both spins, and are converged to about 5%, except beside narrow peaks and in dips. Those at the Fermi level are averaged over about 0.1 eV, so beside a steep edge they take in its tail.", "The rest of the states lies in shells that aren't named, such as most elements' outer s, or in no orbital, as between the atoms. Most metals' empty p shells aren't projected on, so their neighbours' counts and shares take in part of that weight.", "The empty d shell of Ca is projected on for the shares, and not for the counts.", "The d shell of Ca is wide enough to take in part of the neighbours' states, so its weight at the Fermi level can be too high.", "These states are calculated without spin–orbit coupling, which would split In 5p."], "values": {"filled_shells": {"Pd 4d": {"electrons_per_atom": 9.7, "centre_eV": -2.72, "lower_mark_eV": -3.3, "upper_mark_eV": -2.1}, "In 5s": {"electrons_per_atom": 1.6, "centre_eV": -5.46, "lower_mark_eV": -6.5, "upper_mark_eV": -1.6}, "In 5p": {"electrons_per_atom": 2.8, "centre_eV": -1.78, "lower_mark_eV": -3.6, "upper_mark_eV": -0.2}}, "states_at_the_fermi_level_per_eV_per_atom": 0.48, "mean_states_per_eV_per_atom_in_ranges_from_the_fermi_level": {"−1.5 to 0 eV": 0.4, "−0.3 to 0 eV": 0.37, "0 to 0.3 eV": 0.51, "0 to 1.5 eV": 0.51}, "shares_at_the_fermi_level_percent": {"Ca 3d": 38, "In 5p": 23, "Pd 4d": 12, "the rest": 26}, "states_at_the_fermi_level_per_eV_per_atom_of_its_element": {"Ca 3d": 0.37, "Pd 4d": 0.14, "In 5s": 0.024, "In 5p": 1.34}}, "structure": {"cell": {"a": 5.024, "b": 7.192, "c": 15.01}, "sites": [["Ca", "4g", 0, 0.2308, 0], ["Ca", "8l", 0, 0.2595, 0.3272], ["Pd", "2b", 0, 0.5, 0.5], ["Pd", "4i", 0, 0, 0.1692], ["Pd", "4j", 0.5, 0, 0.3455], ["In", "2c", 0.5, 0.5, 0]], "relaxed_in": "r²SCAN", "starting_structure": "a calculated one from the Alexandria database"}, "ground_state": {"method": "r²SCAN", "program": "our DFT code", "energy_above_hull_meV_per_atom": 77, "magnetic_order": "none"}, "notes_on_the_results": {"notes": ["Within 1.5 eV of the Fermi level the density of states, per eV and atom and averaged over about 0.1 eV, is highest (0.61) at +1.10 eV. Within 1.5 eV of the Fermi level it is lowest (0.28) at −0.30 eV."]}, "run_times": {"this_property": ["Our DFT code, r²SCAN single point with density of states, 2 runs (12 atoms, 8×8×8 k-mesh, 14×14×14 k-mesh for the density of states): 43 s to 2.1 min each on 16 vCPUs.", "Of these, the runs added for the analysis of the shells (methods run: r²SCAN) used 11 vCPU-minutes.", "Of these, the runs added for the analysis of the Fermi level (methods run: r²SCAN) used 34 vCPU-minutes.", "A calculation may also rest on runs that weren't added for it."]}}